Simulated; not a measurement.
{"formula": "CsK(ClO4)2", "space_group": "R-3m", "property": "infrared spectrum", "method": {"name": "r²SCAN, from the harmonic vibrations at Γ and the Born charges", "program": "dft", "known_error": "In our tests of r²SCAN on 200 measured infrared and Raman lines of 41 crystals, half of the frequencies were within 1.6% and nine in ten within 7%, soft ones worst, but no intensity was compared with a measurement."}, "notes": ["By symmetry, the optical modes are 4A1g + 5Eg, seen in Raman spectra alone; 5A2u + 6Eu, seen in infrared spectra alone; and A1u + A2g, seen in neither.", "Only a few kinds of bond are examined in naming a mode's motion, so it may also stretch others.", "The lines are at their harmonic, transverse frequencies. Stability away from Γ wasn't calculated. Intensities are areas, averaged over directions and for a mole of the formula as it's written. A relative one has the largest as 100, and is null where symmetry forbids the line. Brackets give the direction of the field that is absorbed. Only the main shares of the kinetic energy are given.", "The remaining notes are on the crystal's structure and ground state.", "The gap in r²SCAN is typically 20 to 30% too narrow, by our tests."], "caution": "Some of these results are doubtful; see the notes after them.", "values": {"infrared_active_lines": 11, "strongest_line_cm-1": 1093, "its_intensity_km_per_mol": 2462, "total_intensity_km_per_mol": 4145, "highest_polar_longitudinal_frequency_cm-1": 1178, "lines": [{"frequency_cm-1": 32, "symmetry": "Eu (⊥ c)", "relative_intensity": 2, "raman_active": false, "kinetic_energy": "O 68%, K 29%", "motion": "turns ClO₄ groups"}, {"frequency_cm-1": 64, "symmetry": "A2u (∥ c)", "relative_intensity": 1, "raman_active": false, "kinetic_energy": "Cs 64%, O 21%"}, {"frequency_cm-1": 67, "symmetry": "Eu (⊥ c)", "relative_intensity": 1, "raman_active": false, "kinetic_energy": "Cs 64%, O 16%"}, {"frequency_cm-1": 80, "symmetry": "Eg", "relative_intensity": null, "raman_active": true, "kinetic_energy": "O 66%, Cl 34%", "motion": "shifts ClO₄ groups"}, {"frequency_cm-1": 91, "symmetry": "A1u", "relative_intensity": null, "raman_active": false, "kinetic_energy": "O 100%", "motion": "turns ClO₄ groups"}, {"frequency_cm-1": 92, "symmetry": "A2g", "relative_intensity": null, "raman_active": false, "kinetic_energy": "O 100%", "motion": "turns ClO₄ groups"}, {"frequency_cm-1": 100, "symmetry": "A1g", "relative_intensity": null, "raman_active": true, "kinetic_energy": "O 63%, Cl 37%", "motion": "shifts ClO₄ groups"}, {"frequency_cm-1": 120, "symmetry": "Eg", "relative_intensity": null, "raman_active": true, "kinetic_energy": "O 99%", "motion": "turns ClO₄ groups"}, {"frequency_cm-1": 147, "symmetry": "Eu (⊥ c)", "relative_intensity": 5, "raman_active": false, "kinetic_energy": "K 49%, O 46%"}, {"frequency_cm-1": 161, "symmetry": "A2u (∥ c)", "relative_intensity": 1, "raman_active": false, "kinetic_energy": "K 85%"}, {"frequency_cm-1": 459, "symmetry": "Eu (⊥ c)", "relative_intensity": 0, "raman_active": false, "kinetic_energy": "O 100%", "motion": "bends ClO₄ groups"}, {"frequency_cm-1": 460, "symmetry": "Eg", "relative_intensity": null, "raman_active": true, "kinetic_energy": "O 100%", "motion": "bends ClO₄ groups"}, {"frequency_cm-1": 616, "symmetry": "Eu (⊥ c)", "relative_intensity": 8, "raman_active": false, "kinetic_energy": "O 79%, Cl 21%", "motion": "bends ClO₄ groups"}, {"frequency_cm-1": 618, "symmetry": "Eg", "relative_intensity": null, "raman_active": true, "kinetic_energy": "O 80%, Cl 20%", "motion": "bends ClO₄ groups"}, {"frequency_cm-1": 627, "symmetry": "A2u (∥ c)", "relative_intensity": 4, "raman_active": false, "kinetic_energy": "O 80%, Cl 20%", "motion": "bends ClO₄ groups"}, {"frequency_cm-1": 632, "symmetry": "A1g", "relative_intensity": null, "raman_active": true, "kinetic_energy": "O 82%, Cl 18%", "motion": "bends ClO₄ groups"}, {"frequency_cm-1": 945, "symmetry": "A2u (∥ c)", "relative_intensity": 0, "raman_active": false, "kinetic_energy": "O 100%", "motion": "stretches Cl–O symmetrically"}, {"frequency_cm-1": 945, "symmetry": "A1g", "relative_intensity": null, "raman_active": true, "kinetic_energy": "O 100%", "motion": "stretches Cl–O symmetrically"}, {"frequency_cm-1": 1093, "symmetry": "Eu (⊥ c)", "relative_intensity": 100, "raman_active": false, "kinetic_energy": "O 56%, Cl 44%", "motion": "stretches Cl–O antisymmetrically"}, {"frequency_cm-1": 1107, "symmetry": "Eg", "relative_intensity": null, "raman_active": true, "kinetic_energy": "O 56%, Cl 44%", "motion": "stretches Cl–O antisymmetrically"}, {"frequency_cm-1": 1122, "symmetry": "A2u (∥ c)", "relative_intensity": 45, "raman_active": false, "kinetic_energy": "O 56%, Cl 43%", "motion": "stretches Cl–O antisymmetrically"}, {"frequency_cm-1": 1142, "symmetry": "A1g", "relative_intensity": null, "raman_active": true, "kinetic_energy": "O 55%, Cl 45%", "motion": "stretches Cl–O antisymmetrically"}]}, "structure": {"cell": {"a": 5.724, "c": 21.769}, "sites": [["Cs", "3a", 0, 0, 0], ["K", "3b", 0, 0, 0.5], ["Cl", "6c", 0, 0, 0.2342], ["O", "6c", 0, 0, 0.1678], ["O", "18h", 0.1377, 0.8623, 0.2569]], "relaxed_in": "r²SCAN", "starting_structure": "a calculated one from the Materials Project"}, "ground_state": {"method": "r²SCAN", "program": "dft", "energy_above_hull_meV_per_atom": 21, "magnetic_order": "none"}, "notes_on_the_results": {"notes": ["The Born charges, as means over directions and each element's atoms, are 1.36 for Cs, 1.20 for K, 3.24 for Cl and −1.13 for O. A line's dipole needn't follow from the mean Born charges, since their principal values run from −1.89 to −0.72 for O.", "The polar mode at 32 cm⁻¹ is so soft that a small error in the forces would move it far."]}, "run_times": {"this_property": ["r²SCAN DFPT Γ-point phonons, permittivity and Born charges with their ground state (12 atoms, 4×4×4 k-mesh, further k-points of its own for the field's response): 20 s on 16 vCPUs (AMD EPYC)."]}}